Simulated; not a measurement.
{"material": "Cmcm ScSi(111) on P4₂/mnm CrO₂(110)", "family": "joints between two conductors", "design": {"substrate": "CrO2", "film": "ScSi", "fit": 1}, "method": "One abrupt interface between two stoichiometric slabs in vacuum, at 0 K, with the film strained to the substrate. Indices are on the axes of each space group's standard setting. Each crystal was relaxed beforehand in r²SCAN+rVV10 in VASP. The learned potential PET-MAD ranked its faces and endings, and with D3 chose the arrangement, and but for magnetic metals and some other magnets set the film's thinning and inner displacements and each slab's far face, which DFT holds as they are. r²SCAN+rVV10 in our DFT code (PAW, 480 eV, dipole correction) relaxed up to 6 Å on each side of the interface, and the same atoms of each slab alone, for up to three pairs of endings. The values are those of the pair with the highest work of separation less the cost of its two cuts, which is the potential's less what the bare slabs gain in DFT.", "check_against_measurements": {"summary": "The works were compared with published values for 30 pairs. The 6 pairs of solid elements, whose values rest on estimated surface energies, were 0.27 J/m² off (root mean square), but the 24 of a metal on a carbide, nitride or boride, mostly measured as liquid drops and then raised by 28% (the median by which the solid metals' calculated surface energies exceed their liquids' measured surface tensions), were 1.3 J/m² too high on average, and their differences hardly beat predicting none (1.15 against 1.26 J/m²). The work functions of 41 faces, nearly all of elements, were 0.31 eV off, and 0.11 eV too low on average. Works between other compounds, and the distance, are unchecked. About a fifth of the library was added after this comparison: most of its magnets, ordered alloys and semimetals, every crystal of over 24 atoms, and those with Pr, Nd or a noble gas.", "properties": {"work of separation": {"bar": "missed, with an error in a change of 1.18 J/m², against a bar of 0.45 and 1.44 for predicting no change", "least_change_taken_as_resolved": "1.45 J/m²"}, "contact potential": {"bar": "missed, with an error in a change of 0.41 eV, against a bar of 0.30 and 0.82 for predicting no change", "least_change_taken_as_resolved": "0.45 eV"}}}, "warnings": ["r²SCAN often makes a magnetic metal's moments too large, as it may CrO₂'s.", "Nothing tests how far the two crystals would react in time, or whether this interface could be grown. Other faces, endings or oxygen contents can give very different values."], "substrate": {"formula": "CrO2", "space_group": "P4_2/mnm", "lattice_lengths_A": [4.406, 4.406, 2.914], "face": "(110)", "cells_in_the_ending": 1, "outer_planes_before_relaxing": "O, Cr₂O₂ at 1.2 Å, O at 2.5 Å", "on_the_relaxed_bare_face": "each element's outermost atom lies at a depth of 0.0 Å for O and 1.0 Å for Cr", "bare_work_function_eV": 6.07}, "film": {"formula": "ScSi", "space_group": "Cmcm", "lattice_lengths_A": [3.986, 9.885, 3.663], "face": "(111)", "cells_in_the_ending": 1, "outer_planes_before_relaxing": "ScSi, ScSi at 0.8 Å, ScSi at 2.7 Å", "on_the_relaxed_bare_face": "each element's outermost atom lies at a depth of 0.0 Å for Si and 0.3 Å for Sc", "note": "The lattice lengths are the unstrained crystal's, and the bare levels the strained film's.", "bare_work_function_eV": 4.15}, "fit": "2 cells of ScSi(111) on 3 of CrO₂(110), with [11-2] along [1-10], in 54.5 Å² and 112 atoms; the film is strained by +2.0% and −3.7% in the plane and +0.5% along its normal", "values": {"work_of_separation_J_per_m2": 3.78, "shortest_distance_across_A": 1.66, "contact_potential_eV": -1.91}, "standard_errors": {}, "definitions": {"work_of_separation_J_per_m2": "The energy to part the interface into two relaxed slabs, with the film still strained.", "shortest_distance_across_A": "The shortest distance between an atom of the substrate and one of the film.", "contact_potential_eV": "The film's work function less the substrate's, on the bare faces that join."}, "search": ["the learned potential PET-MAD, with D3's dispersion, relaxed 32 placings, and has a work of separation of 2.36 J/m² for this one", "CrO₂ ends, before relaxing and in one cell of its face, in O, Cr₂O₂ at 1.2 Å, O at 2.5 Å", "ScSi ends, before relaxing and in one cell of its face, in ScSi, ScSi at 0.8 Å, ScSi at 2.7 Å", "the potential has no spin, and was given V in place of Cr", "in the search, magnetic CrO₂ kept its bulk's structure throughout"], "other_endings": [], "bonding": "shortest distance across 1.66 Å (Si–O, the film's atom first); contacts within 1.17 times their covalent radii and 0.7 Å of both atoms' shortest: Si–O 1.8 per nm² at 1.66 Å, Sc–O 12.8 per nm² at 1.99–2.20 Å", "magnetism": ["bulk CrO₂ is ferromagnetic, with 2.3 µB on Cr and 2.0 µB for each formula unit, which came lowest from 7 collinear starts in VASP's r²SCAN before it was relaxed, by 91 meV for each magnetic atom; longer and non-collinear orders weren't tried, and the real crystal's may differ", "in our DFT code's spheres, which differ from VASP's, its magnetic atoms nearest the interface have 2.1 to 2.2 µB on Cr, against 1.6 to 1.8 µB on Cr at the bare face; inside the slab they have 1.8 to 1.9 µB on Cr", "with spins started as in the bulk, the joined cell has 53.2 µB, and its parts 48.0"], "moments_of_the_structures_atoms_bohr_magnetons": [-0.35, 2.1, 1.73, -0.1, -0.1, -0.1, -0.09, 1.84, 1.86, -0.11, -0.11, -0.12, -0.1, 1.86, 1.9, -0.09, -0.1, -0.07, -0.04, 2.07, 2.15, -0.08, 0.02, 0.01, -0.35, 2.1, 1.73, -0.1, -0.1, -0.1, -0.09, 1.84, 1.86, -0.11, -0.11, -0.11, -0.1, 1.87, 1.9, -0.09, -0.08, -0.08, -0.05, 2.11, 2.14, 0.0, -0.0, 0.01, -0.35, 2.1, 1.73, -0.1, -0.1, -0.1, -0.09, 1.84, 1.86, -0.11, -0.11, -0.11, -0.1, 1.86, 1.89, -0.09, -0.08, -0.06, -0.05, 2.24, 2.15, 0.0, 0.01, 0.0, -0.0, 0.0, 0.0, -0.0, -0.0, 0.0, 0.0, 0.0, -0.0, -0.0, 0.0, 0.0, 0.0, -0.0, -0.0, 0.0, 0.0, 0.01, 0.01, 0.0, -0.0, -0.0, 0.0, 0.0, -0.0, 0.0, 0.0, -0.0, 0.0, 0.0, 0.0, 0.0, -0.0, -0.0, -0.02, -0.0, -0.0, 0.01, 0.01, -0.03], "structure": {"cell_A": [[0.0, 6.231, 0.0], [-8.742, 0.0, 0.0], [0.0, 0.0, 38.4]], "symbols": "O Cr Cr O O O O Cr Cr O O O O Cr Cr O O O O Cr Cr O O O O Cr Cr O O O O Cr Cr O O O O Cr Cr O O O O Cr Cr O O O O Cr Cr O O O O Cr Cr O O O O Cr Cr O O O O Cr Cr O O O Si Sc Sc Si Si Sc Sc Si Si Sc Sc Si Si Sc Sc Si Si Sc Sc Si Si Sc Sc Si Si Sc Sc Si Si Sc Sc Si Si Sc Sc Si Si Sc Sc Si", "substrate_atoms": 72, "positions_from_the_learned_potential_A": [[-5.83, 0.0, 7.03], [-5.83, 3.12, 8.26], [-4.37, 0.0, 8.26], [-4.37, 1.89, 8.26], [-4.37, 4.35, 8.26], [-5.83, 0.0, 9.49], [-5.83, 3.12, 10.14], [-5.83, 0.0, 11.37], [-4.37, 3.12, 11.37], [-4.37, 5.0, 11.37], [-4.37, 1.23, 11.37], [-5.83, 3.12, 12.6], [-5.83, 0.0, 13.26], [-5.83, 3.12, 14.49], [-4.37, 0.0, 14.49], [-4.37, 1.89, 14.49], [-4.37, 4.35, 14.49], [-5.83, 0.0, 15.72], [-5.83, 3.12, 16.38], [-5.83, 0.0, 17.61], [-4.37, 3.12, 17.61], [-4.37, 5.0, 17.61], [-4.37, 1.23, 17.61], [-5.83, 3.12, 18.84], [-2.91, 0.0, 7.03], [-2.91, 3.12, 8.26], [-1.46, 0.0, 8.26], [-1.46, 1.89, 8.26], [-1.46, 4.35, 8.26], [-2.91, 0.0, 9.49], [-2.91, 3.12, 10.14], [-2.91, 0.0, 11.37], [-1.46, 3.12, 11.37], [-1.46, 5.0, 11.37], [-1.46, 1.23, 11.37], [-2.91, 3.12, 12.6], [-2.91, 0.0, 13.26], [-2.91, 3.12, 14.49], [-1.46, 0.0, 14.49], [-1.46, 1.89, 14.49], [-1.46, 4.35, 14.49], [-2.91, 0.0, 15.72], [-2.91, 3.12, 16.38], [-2.91, 0.0, 17.61], [-1.46, 3.12, 17.61], [-1.46, 5.0, 17.61], [-1.46, 1.23, 17.61], [-2.91, 3.12, 18.84], [0.0, 0.0, 7.03], [0.0, 3.12, 8.26], [-7.29, 0.0, 8.26], [-7.29, 1.89, 8.26], [-7.29, 4.35, 8.26], [0.0, 0.0, 9.49], [0.0, 3.12, 10.14], [0.0, 0.0, 11.37], [-7.29, 3.12, 11.37], [-7.29, 5.0, 11.37], [-7.29, 1.23, 11.37], [0.0, 3.12, 12.6], [0.0, 0.0, 13.26], [0.0, 3.12, 14.49], [-7.29, 0.0, 14.49], [-7.29, 1.89, 14.49], [-7.29, 4.35, 14.49], [0.0, 0.0, 15.72], [0.0, 3.12, 16.38], [0.0, 0.0, 17.61], [-7.29, 3.12, 17.61], [-7.29, 5.0, 17.61], [-7.29, 1.23, 17.61], [0.0, 3.12, 18.84], [-6.86, 1.93, 31.37], [-0.68, 3.08, 31.06], [-8.65, 6.21, 30.51], [-6.84, 4.13, 30.5], [-8.49, 3.94, 28.68], [-6.68, 1.92, 28.56], [-5.84, 5.02, 27.96], [-8.37, 6.14, 27.78], [-5.7, 2.77, 26.11], [-8.25, 3.87, 25.95], [-7.38, 0.74, 25.35], [-5.56, 4.96, 25.19], [-7.24, 4.72, 23.48], [-5.42, 2.7, 23.36], [-0.21, 2.71, 22.88], [-7.15, 0.64, 22.54], [-4.42, 3.71, 21.08], [-6.84, 4.63, 20.26], [-1.82, 4.59, 19.96], [-8.64, 2.55, 20.41], [-2.49, 5.05, 31.37], [-5.06, 6.2, 31.06], [-4.28, 3.09, 30.51], [-2.47, 1.02, 30.5], [-4.12, 0.83, 28.68], [-2.31, 5.04, 28.56], [-1.47, 1.91, 27.96], [-4.0, 3.03, 27.78], [-1.33, 5.88, 26.11], [-3.88, 0.76, 25.95], [-3.01, 3.86, 25.35], [-1.18, 1.84, 25.19], [-2.86, 1.63, 23.47], [-1.03, 5.84, 23.34], [-4.59, 5.86, 22.8], [-2.71, 3.86, 22.63], [-0.05, 0.28, 20.74], [-2.63, 1.64, 20.62], [-6.11, 1.55, 20.14], [-4.29, 5.85, 20.02]], "relaxed_positions_A": [[-5.83, 0.0, 7.03], [-5.83, 3.12, 8.26], [-4.37, 0.0, 8.26], [-4.37, 1.89, 8.26], [-4.37, 4.35, 8.26], [-5.83, 0.0, 9.49], [-5.83, 3.12, 10.14], [-5.83, 0.0, 11.37], [-4.37, 3.12, 11.37], [-4.37, 5.0, 11.37], [-4.37, 1.23, 11.37], [-5.83, 3.12, 12.6], [-5.83, 0.0, 13.26], [-5.83, 3.11, 14.45], [-4.37, 0.01, 14.46], [-4.37, 1.89, 14.46], [-4.37, 4.35, 14.52], [-5.85, 0.04, 15.73], [-5.82, 3.03, 16.39], [-5.78, -0.11, 17.52], [-4.37, 3.07, 17.59], [-4.34, 4.95, 17.59], [-4.42, 1.19, 17.93], [-5.9, 3.18, 18.98], [-2.91, 0.0, 7.03], [-2.91, 3.12, 8.26], [-1.46, 0.0, 8.26], [-1.46, 1.89, 8.26], [-1.46, 4.35, 8.26], [-2.91, 0.0, 9.49], [-2.91, 3.12, 10.14], [-2.91, 0.0, 11.37], [-1.46, 3.12, 11.37], [-1.46, 5.0, 11.37], [-1.46, 1.23, 11.37], [-2.91, 3.12, 12.6], [-2.91, 0.0, 13.26], [-2.92, 3.11, 14.46], [-1.45, 0.01, 14.48], [-1.45, 1.89, 14.47], [-1.46, 4.35, 14.51], [-2.9, 0.05, 15.73], [-2.93, 3.0, 16.4], [-2.94, -0.01, 17.54], [-1.47, 3.02, 17.53], [-1.51, 4.97, 17.91], [-1.46, 1.17, 17.93], [-2.81, 2.99, 19.06], [0.0, 0.0, 7.03], [0.0, 3.12, 8.26], [-7.29, 0.0, 8.26], [-7.29, 1.89, 8.26], [-7.29, 4.35, 8.26], [0.0, 0.0, 9.49], [0.0, 3.12, 10.14], [0.0, 0.0, 11.37], [-7.29, 3.12, 11.37], [-7.29, 5.0, 11.37], [-7.29, 1.23, 11.37], [0.0, 3.12, 12.6], [0.0, 0.0, 13.26], [-0.0, 3.12, 14.45], [-7.29, 0.01, 14.48], [-7.29, 1.89, 14.47], [-7.28, 4.35, 14.51], [0.01, 0.01, 15.77], [-0.01, 3.05, 16.38], [-0.01, -0.01, 17.61], [-7.28, 3.05, 17.51], [-7.28, 4.96, 17.9], [-7.22, 1.18, 18.04], [-0.04, 3.29, 19.03], [-6.94, 1.89, 31.52], [-0.77, 3.04, 31.2], [-8.73, 6.16, 30.66], [-6.92, 4.09, 30.65], [-8.58, 3.9, 28.82], [-6.76, 1.88, 28.7], [-5.93, 4.98, 28.1], [-8.45, 6.1, 27.93], [-5.78, 2.72, 26.25], [-8.33, 3.82, 26.1], [-7.46, 0.69, 25.49], [-5.64, 4.91, 25.34], [-7.33, 4.69, 23.63], [-5.52, 2.66, 23.5], [-0.32, 2.67, 22.99], [-7.23, 0.6, 22.63], [-4.54, 3.65, 21.2], [-7.01, 4.55, 19.98], [-1.85, 4.51, 19.94], [-8.69, 2.47, 20.48], [-2.57, 5.0, 31.52], [-5.14, 6.15, 31.2], [-4.36, 3.05, 30.66], [-2.55, 0.97, 30.65], [-4.2, 0.78, 28.82], [-2.39, 4.99, 28.7], [-1.55, 1.86, 28.1], [-4.08, 2.98, 27.93], [-1.41, 5.83, 26.25], [-3.96, 0.71, 26.1], [-3.09, 3.81, 25.49], [-1.27, 1.8, 25.34], [-2.97, 1.58, 23.6], [-1.12, 5.81, 23.51], [-4.73, 5.78, 22.93], [-2.8, 3.81, 22.73], [-0.14, 0.22, 20.91], [-2.74, 1.62, 20.56], [-6.17, 1.47, 19.96], [-4.39, 5.71, 20.13]], "largest_force_eV_per_A": 0.074}, "run_times": ["structure search with the learned potential PET-MAD and D3 (112 atoms): 132 s on 16 vCPUs (Intel Xeon).", "r²SCAN+rVV10 relaxation of a slab in our DFT code, 3 runs (40 to 112 atoms): 25 to 1,420 s each on 16 vCPUs (AMD EPYC).", "r²SCAN+rVV10 single point of a slab in our DFT code (112 atoms): 334 s on 60 vCPUs (AMD EPYC).", "r²SCAN+rVV10 single point of a slab in our DFT code, 2 runs (40 to 72 atoms): 22 to 355 s each on 16 vCPUs (AMD EPYC, Intel Xeon)."]}